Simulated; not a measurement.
{"formula": "Pd9Ga2Bi", "space_group": "P4/mmm", "property": "Bader charges", "method": {"name": "r²SCAN, with Bader's analysis of the density", "program": "our DFT code", "known_error": "In our tests on over 100 crystals, our DFT code's and VASP's mean charges of an element differed by 0.01 e in the median, and by about 0.3 e at most, in perchlorates, where our DFT code's match a calculation with all the electrons."}, "notes": ["Sites are numbered by element in the order of the structure's list, and are given only where an element's atoms differ by 0.05 e or more.", "A Bader charge is not an oxidation state: in a salt it's usually smaller, and in an alloy it also counts how the atoms share the space.", "Our own script averages the atoms' charges, and gives any maximum of the density on a bond between two like atoms of a non-metal or metalloid to those atoms.", "Electrons between the atoms, as in an electride, count as an atom's unless the density has a maximum there.", "The values leave out spin–orbit coupling."], "values": {"mean_charges_e": {"Pd": -0.23, "Ga": 0.68, "Bi": 0.72}, "charges_of_unlike_sites_e": {"Pd1": -0.26, "Pd2": -0.26, "Pd3": -0.2, "Pd4": -0.23}, "mean_basin_volumes_Å3": {"Pd": 15.9, "Ga": 12.1, "Bi": 18.2}}, "structure": {"cell": {"a": 3.981, "c": 11.731}, "sites": [["Pd", "1a", 0, 0, 0], ["Pd", "2e", 0, 0.5, 0.5], ["Pd", "2g", 0, 0, 0.3395], ["Pd", "4i", 0, 0.5, 0.1808], ["Ga", "2h", 0.5, 0.5, 0.3438], ["Bi", "1c", 0.5, 0.5, 0]], "relaxed_in": "r²SCAN", "starting_structure": "a calculated one from the Alexandria database"}, "ground_state": {"method": "r²SCAN", "program": "our DFT code", "energy_above_hull_meV_per_atom": 32, "magnetic_order": "none"}, "run_times": {"this_property": ["Our DFT code, r²SCAN single point with Bader charges (12 atoms, 486 k-points): 29 s on 4 vCPUs (AMD EPYC)."]}}